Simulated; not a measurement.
{"formula": "TiTaPt6", "space_group": "P4/mmm", "property": "orbital make-up of the electronic states", "method": {"name": "r²SCAN, with Löwdin's projections of the states", "program": "our DFT code", "known_error": "In our tests on 61 crystals, our DFT code and VASP agreed within 0.05 eV on a centre and 1 point on a share nine times in ten, but another choice of orbitals often changes a share by 10 to 60% of itself, and typically moves a centre by 0.1 eV, or by 0.3 for an early metal's d and 0.7 for a metal's p."}, "notes": ["Our DFT code projects the states on free atoms' orbitals, made orthogonal by Löwdin's method, and our own script averages over energy, so counts and shares are approximate.", "A shell's centre is the mean energy of the middle 80% of its filled states, over all its element's atoms, and its marks are the means around their 10% and 90% points. Its count includes its share of the bonds, so a formally empty shell has one too.", "Energies are from the Fermi level, and states are counted down to −12 eV, or −17 for Ti 3d and Ta 5d. A shell may have gaps between its marks, so its centre is a mean and needn't be a level. Weight in a distant band can pull a mark far out, and the centre too.", "Densities of states are of both spins, and are converged to about 5%, except beside narrow peaks and in dips. Those at the Fermi level are averaged over about 0.1 eV, so beside a steep edge they take in its tail.", "The rest of the states lies in shells that aren't named, such as most elements' outer s, or in no orbital, as between the atoms. Most metals' empty p shells aren't projected on, so their neighbours' counts and shares take in part of that weight.", "These states are calculated without spin–orbit coupling, which would split Pt 5d and Ta 5d.", "The remaining notes are on the crystal's structure and ground state.", "r²SCAN can give a metal moments that are too large, or that the real one lacks, and can choose the wrong order."], "values": {"filled_shells": {"Ti 3d": {"electrons_per_atom": 2.7, "centre_eV": -3.3, "lower_mark_eV": -6.6, "upper_mark_eV": -0.2}, "Ta 5d": {"electrons_per_atom": 3.8, "centre_eV": -4.64, "lower_mark_eV": -7.4, "upper_mark_eV": -1.3}, "Pt 5d": {"electrons_per_atom": 8.9, "centre_eV": -4.49, "lower_mark_eV": -6.9, "upper_mark_eV": -1.9}}, "states_at_the_fermi_level_per_eV_per_atom": 0.75, "mean_states_per_eV_per_atom_in_ranges_from_the_fermi_level": {"−1.5 to 0 eV": 0.4, "−0.3 to 0 eV": 0.4, "0 to 0.3 eV": 1.09, "0 to 1.5 eV": 1.29}, "shares_at_the_fermi_level_percent": {"Ti 3d": 40, "Pt 5d": 27, "Ta 5d": 23, "the rest": 10}, "states_at_the_fermi_level_per_eV_per_atom_of_its_element": {"Ti 3d": 2.38, "Ta 5d": 1.38, "Pt 5d": 0.28}}, "structure": {"cell": {"a": 3.951, "c": 7.884}, "sites": [["Ti", "1a", 0, 0, 0], ["Ta", "1b", 0, 0, 0.5], ["Pt", "1c", 0.5, 0.5, 0], ["Pt", "1d", 0.5, 0.5, 0.5], ["Pt", "4i", 0, 0.5, 0.2507]], "relaxed_in": "r²SCAN", "starting_structure": "a calculated one from the Alexandria database"}, "ground_state": {"method": "r²SCAN", "program": "our DFT code", "energy_above_hull_meV_per_atom": 82, "magnetic_order": "antiferromagnetic"}, "notes_on_the_results": {"notes": ["Within 1.5 eV of the Fermi level the density of states, per eV and atom and averaged over about 0.1 eV, is highest (1.93) at +0.90 eV. It stays above half of that from +0.08 to +1.18 eV. Within 1.5 eV of the Fermi level it is lowest (0.16) at −0.35 eV."]}, "run_times": {"this_property": ["Our DFT code, r²SCAN single point with density of states (16 atoms, 245 k-points, 1,296-point k-mesh for the density of states, spin-polarised): 55 s on 16 vCPUs (AMD EPYC)."]}}